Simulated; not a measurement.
{"formula": "ZrSnO4", "space_group": "I-4m2", "property": "large polarons", "method": {"name": "r²SCAN, by Fröhlich's model and Feynman's solution of it, from the band masses, the Born charges and the vibrations at Γ", "program": "dft", "known_error": "In our tests on six simple semiconductors and halides, the electrons' coupling lay within 20% of the value that follows from measurements in five (listed by Devreese, arXiv:cond-mat/0004497) and was half of it in CuCl (whose measured phonon we took from memory), and holes, edges of d or f bands and compounds of Pb, Bi or Po weren't tested."}, "notes": ["Spin–orbit coupling is left out. Where an edge is made of the levels of Sn, other than s levels, it can change that carrier's mass severalfold, and the other values change with the mass.", "Masses are in electron masses, at the polar phonons' energy from each band edge, and α is the Fröhlich coupling. The model leaves out short-range forces, which can trap a carrier whatever its α.", "Here k is in the reciprocal vectors of the cell that is given.", "The remaining notes are on the crystal's structure and ground state.", "The gap in r²SCAN is typically 20 to 30% too narrow, by our tests."], "caution": "The crystal's structure or ground state is in some doubt; see the notes after the results.", "values": {"electron_frohlich_coupling": 1.5, "electron_polaron_binding_meV": 125, "electron_polaron_mass_m_e": 0.68, "hole_frohlich_coupling": 3.94, "hole_polaron_binding_meV": 343, "hole_polaron_mass_m_e": 14, "mean_longitudinal_polar_phonon_meV": 82}, "structure": {"cell": {"a": 3.969, "c": 10.718}, "sites": [["Zr", "2a", 0, 0, 0], ["Sn", "2c", 0, 0.5, 0.25], ["O", "4e", 0, 0, 0.2027], ["O", "4f", 0, 0.5, 0.0541]], "relaxed_in": "r²SCAN", "starting_structure": "a calculated one from the Alexandria database"}, "ground_state": {"method": "r²SCAN", "program": "dft", "energy_above_hull_meV_per_atom": 86, "magnetic_order": "none"}, "notes_on_the_results": {"notes": ["ε∞ is 3.94 and ε₀ is 11.0, and 1/ε∞ − 1/ε₀, as a mean over directions, is 0.163. The longitudinal polar modes that screen most lie between 54 and 95 meV.", "Electrons, at Γ: the conductivity mass is 0.51, and α uses ⟨√m⟩² = 0.50. Summed over the polar modes, α is 1.50, and with a mean phonon of 82 meV the length √(ħ/2mω) is 9.6 Å. The polaron is bound by 125 meV, and its mass is 0.68.", "Holes, at the zone-boundary point k = (0.5, 0.5, 0.5): the conductivity mass is 5.5, and α uses ⟨√m⟩² = 3.5. Summed over the polar modes, α is 3.94, and with a mean phonon of 82 meV the length √(ħ/2mω) is 3.6 Å. The polaron is bound by 343 meV, and its mass is 14. So heavy a carrier, with so short a length, may really be a small polaron, which this model doesn't describe. Another valley at a point near k = (0.33, 0.33, 0), 0.08 eV further from the gap, is left out.", "Each band within 0.12 eV of an edge is calculated out to 0.4 Å⁻¹ from it, and interpolated smoothly between the calculated directions. The conductivity mass is from the carriers' mean squared speed in those bands, by Boltzmann's weights. Their kT is set to two fifths of the phonons' energy, so that a parabolic band's current would be carried at that energy.", "For the coupling and the range of masses, a band is taken as a parabola in each direction, which understates α and the polaron's mass where it flattens further out. Where it doesn't reach the phonons' energy, the parabola is fitted where it comes nearest to that, and is rough. In the coupling, a split-off band counts by its Boltzmann factor at 300 K, or is left out if it's over 0.04 eV away and flat in some direction. A polaron's mass is the conductivity mass times the factor that Feynman's whole solution gives for the ellipsoid that best fits its band.", "The remaining notes are on the crystal's structure and ground state.", "Another structure of this formula, one from Alexandria in space group Cmmm, lies 44 meV per atom below the crystal."]}, "run_times": {"this_property": ["r²SCAN DFPT Γ-point phonons, permittivity and Born charges with their ground state (6 atoms, 128 k-points, further k-points of its own for the field's response): 23 s on 4 vCPUs (AMD EPYC).", "r²SCAN single point with band energies, 5 runs (6 atoms, 128 k-points): from 4 s (bands at 15 k-points) to 6 s (bands at 49 k-points) on 4 vCPUs (AMD EPYC), summing to 25 s.", "Together these used 3.2 vCPU-minutes."]}}